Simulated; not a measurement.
{"material": "amorphous B₅₀Si₅₀ oxynitride with 5% N", "nominal_atomic_percent": {"B": 18.47, "N": 3.15, "O": 59.91, "Si": 18.47}, "how_its_cells_were_made": "The learned potential PET-MAD-S 1.6 cooled 6 melts of about 102 atoms (starting temperature 4200 to 4500 K) at 120 K/ps, with its pressure corrected to DFT's, to 45% of their starting temperature, and then to 300 K in a few ps. VASP, in r²SCAN+rVV10 without spin, then relaxed each glass's atoms and volume at 0 K. Springs kept the hot anions from pairing. So fast a quench leaves more disorder than a real glass has, and the composition may really crystallise or unmix.", "cell": "Number 6 of 6. One cell's values scatter about the glass's.", "atoms_in_the_cell": {"B": 19, "N": 3, "O": 62, "Si": 19}, "structure": {"method": "A learned potential's quench, last relaxed in r²SCAN+rVV10 by our DFT code.", "cubic_cell_side_angstrom": 11.537, "positions_angstrom": {"B": [[9.64, 6.25, 0.63], [3.68, 1.52, 2.8], [7.21, 5.47, 0.44], [1.97, 6.71, 3.87], [4.05, 3.25, 9.92], [7.27, 3.18, 5.75], [4.25, 3.96, 2.85], [0.87, 10.09, 1.35], [8.27, 10.67, 1.1], [0.69, 2.2, 0.15], [4.91, 4.39, 0.58], [8.95, 9.09, 3.03], [11.22, 6.63, 10.27], [4.27, 1.03, 8.85], [0.68, 4.58, 10.54], [3.38, 4.8, 6.41], [5.14, 4.19, 4.92], [3.19, 8.4, 8.43], [10.52, 10.93, 4.14]], "N": [[2.0, 4.41, 6.71], [9.87, 6.48, 10.77], [8.33, 5.91, 1.21]], "O": [[1.77, 11.1, 1.55], [7.42, 10.16, 8.93], [0.62, 3.53, 11.4], [8.82, 7.76, 3.35], [3.76, 6.09, 6.53], [2.43, 6.77, 2.57], [3.02, 10.2, 5.38], [3.01, 8.9, 9.67], [3.24, 3.78, 8.95], [0.31, 6.53, 6.72], [11.07, 11.04, 5.38], [4.15, 2.67, 3.35], [2.1, 7.81, 4.7], [7.26, 5.68, 10.62], [5.42, 0.77, 8.18], [11.13, 10.43, 1.04], [2.28, 1.03, 6.09], [7.49, 10.66, 11.52], [11.52, 7.42, 9.2], [11.19, 8.94, 7.07], [10.48, 6.48, 1.71], [1.21, 2.18, 8.16], [3.64, 8.31, 0.57], [9.51, 10.86, 7.49], [4.68, 8.18, 5.26], [7.05, 11.04, 6.52], [4.45, 8.17, 7.92], [6.12, 4.86, 1.0], [4.64, 4.86, 3.79], [3.54, 10.9, 11.22], [11.22, 1.64, 0.9], [8.86, 6.22, 6.04], [10.86, 0.34, 3.21], [8.98, 0.27, 1.34], [9.69, 9.86, 3.88], [3.11, 0.4, 8.5], [4.35, 1.92, 9.9], [7.87, 8.23, 10.6], [8.56, 3.57, 5.86], [8.13, 8.69, 6.79], [4.32, 3.9, 5.98], [3.18, 0.57, 3.62], [8.35, 6.7, 8.48], [8.29, 9.56, 1.92], [5.49, 9.32, 10.51], [6.35, 6.75, 6.73], [3.71, 1.33, 1.45], [0.63, 11.23, 7.74], [6.45, 3.88, 4.91], [4.86, 0.57, 5.59], [0.69, 4.42, 9.17], [6.85, 2.1, 6.45], [4.62, 4.09, 10.82], [9.21, 5.15, 3.76], [2.09, 8.14, 7.67], [1.25, 8.8, 1.53], [10.92, 4.46, 5.64], [1.77, 1.45, 11.26], [0.63, 5.88, 10.96], [3.96, 4.21, 1.54], [3.55, 9.11, 3.01], [1.38, 5.6, 4.38]], "Si": [[1.8, 0.79, 7.62], [9.13, 6.32, 2.67], [0.52, 7.75, 7.71], [3.36, 8.84, 4.6], [7.92, 7.11, 6.99], [7.06, 9.6, 10.39], [8.33, 6.79, 10.07], [10.57, 0.34, 1.61], [2.71, 0.42, 0.56], [9.39, 4.86, 5.34], [6.03, 0.74, 6.68], [10.98, 10.52, 6.91], [2.74, 8.23, 1.9], [0.78, 5.26, 5.86], [3.34, 0.24, 5.18], [8.04, 10.17, 7.45], [4.84, 7.29, 6.61], [3.94, 9.36, 10.9], [1.78, 3.68, 8.24]]}}, "density": {"method": "The volume that VASP's r²SCAN+rVV10 gave after the learned potential's quench.", "known_error": "It was 4% from the measured density (root mean square) in 45 oxide glasses and dense films.", "g_per_cm3": 1.92}, "thermal_conductivity": {"method": "Calculated by the harmonic theory of Allen and Feldman, in r²SCAN+rVV10 without spin, by our plane-wave PAW DFT code. That relaxed the cell's atoms again at its volume, to 0.003 eV/Å, and found its force constants by perturbation theory, at 500 eV and Γ. They were interpolated to 4×4×4 wavevectors, with the long-ranged forces of the Born charges. A mode's diffusivity sums its couplings to the others by the heat flux, and we gave that sum's delta function a Gaussian's standard deviation of 1.8 meV, which is four spacings of the lower half of the modes. The modes have Bose–Einstein statistics, and the structure is frozen at every temperature. Anharmonicity, the long free paths of sound waves, any electrons' heat and a film's interfaces are left out.", "known_error": "It usually reads low, and it failed its check on films. For about 55 bulk oxide glasses at room temperature, it gave a median 0.8 of the measured value, and 0.65 to 1.1 for eight in ten. About a quarter of those were measured as diffusivities, which we multiplied by our own heat capacities. For 19 oxide and nitride films the median was 0.8 too, but that range was 0.5 to 1.6, and it predicted the changes between one laboratory's films no better than assuming none. In–Zn and In–Ga–Zn oxides read 0.45 to 0.75, and no oxide of Hf or Zr could be checked. Other temperatures are nearly unchecked, and the cold values can be much lower still, as Si₃N₄'s was at 100 K.", "at_300_k_w_per_m_k": 0.704, "along_x_y_and_z_at_300_k_w_per_m_k": [0.765, 0.609, 0.738], "by_temperature_w_per_m_k": {"100 K": 0.354, "150 K": 0.481, "200 K": 0.575, "250 K": 0.647, "300 K": 0.704, "400 K": 0.787, "500 K": 0.844, "600 K": 0.884}}, "dielectric_response": {"method": "Perturbation theory in r²SCAN+rVV10 by our DFT code, on a shifted 2×2×2 mesh, with the ions' part from the harmonic modes at Γ. One soft mode can dominate that part in a cell.", "known_error": "These weren't themselves checked against measurements. In 356 oxide cells both constants were a median 2% above those of a method in VASP, whose static constant erred by about 25% against measured oxides. That one was 1.6 to 1.8 times too high for five of nine films with much La or Zr, and only 0.4 to 0.6 of the four highest measured constants, those of Nb₂O₅, SrTa₂O₆, LaLuO₃ and a bismuth borate.", "electronic_dielectric_constant": 2.09, "static_dielectric_constant": 3.42, "mean_born_charges_e": {"B": 2.2, "N": -1.81, "O": -1.58, "Si": 3.23}}, "run_times": ["r²SCAN+rVV10 relaxation, perturbation theory with a field and Allen–Feldman sums in our DFT code (103 atoms): 492 s on 16 vCPUs (AMD EPYC)."]}